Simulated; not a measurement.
{"formula": "NiPd2Cu", "space_group": "Fm-3m", "property": "Bader charges", "method": {"name": "r²SCAN, with Bader's analysis of the density", "program": "our DFT code", "known_error": "In our tests on over 100 crystals, our DFT code's and VASP's mean charges of an element differed by 0.01 e in the median, and by about 0.3 e at most, in perchlorates, where our DFT code's match a calculation with all the electrons."}, "notes": ["A Bader charge is not an oxidation state: in a salt it's usually smaller, and in an alloy it also counts how the atoms share the space.", "Our own script averages the atoms' charges, and gives any maximum of the density on a bond between two like atoms of a non-metal or metalloid to those atoms.", "Electrons between the atoms, as in an electride, count as an atom's unless the density has a maximum there.", "The remaining notes are on the crystal's structure and ground state.", "r²SCAN can give a metal moments that are too large, or that the real one lacks, and can choose the wrong order."], "values": {"mean_charges_e": {"Ni": 0.33, "Pd": -0.28, "Cu": 0.24}, "mean_basin_volumes_Å3": {"Ni": 10.8, "Pd": 15.4, "Cu": 10.8}}, "structure": {"cell": {"a": 5.94}, "sites": [["Ni", "4a", 0, 0, 0], ["Pd", "8c", 0.25, 0.25, 0.25], ["Cu", "4b", 0.5, 0.5, 0.5]], "relaxed_in": "r²SCAN", "starting_structure": "a calculated one from the Alexandria database"}, "ground_state": {"method": "r²SCAN", "program": "our DFT code", "energy_above_hull_meV_per_atom": 45, "magnetic_order": "ferromagnetic"}, "run_times": {"this_property": ["Our DFT code, r²SCAN single point with Bader charges (4 atoms, 16×16×16 k-mesh, spin-polarised): 57 s on 4 vCPUs (Intel Xeon)."]}}